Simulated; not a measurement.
{"series": "Core levels after adsorption of C2H6 on metals with adsorbed O", "what_changes": "the metal, with its usual cover of O", "about": "These values are gathered from the members' own records, and the series may have further members that aren't given here. A pair of members is compared in the methods that have both. The methods disagree on it if two put it in opposite orders, each by more than any stated margin, and it's otherwise too close to tell if one is within that margin. Signs are counted likewise. A percentage is null where the mean size is within the margin. Agreement between methods doesn't show that they're right.", "quantities": [{"quantity": "C 1s binding energy from the Fermi level, in eV", "methods_and_checks": ["Plane-wave PAW DFT in VASP 6.6.1, as the difference of total energies with and without a core hole, corrected on a surface for the hole's periodic images. Each functional takes the same structure, which r²SCAN+rVV10 in our DFT code relaxed, mostly from a learned potential's proposal. Each element's binding energies are tied to one measured line, so the functionals' agreement on their size shows little, and it's their changes between members that test them. The runs have a frozen core, and on our test molecules r²SCAN's 2p shifts of Al, Si, P and S were on average 6 to 7% larger than all-electron PySCF's, by up to 0.6 eV, and some metals' were off by as large a share or more. A small shift whose initial- and final-state parts nearly cancel can be off by a larger one. A member with unlike atoms of an element gives the sort that its note names. Unless the quantity names an element, that atom can be of another element from one member to the next, as the one that binds comes first. Outside metals each face has its own zero, its vacuum level, so a change of binding energy between faces includes that of their potentials, and spectra wouldn't show it as it stands. Members can differ in their site and coverage, and their own records have the known errors."], "members": [{"member": "Ru(0001), with a quarter layer of O in hcp hollows (2×2)", "note": "1s of C in C2H6, bonded to 3 H and C; the mean of 1 at 284.37 and 1 at 284.10 in r²SCAN", "r²SCAN": 284.24, "RPBE": 284.28, "PBEsol": 284.16}, {"member": "Ir(111), with a quarter layer of O in fcc hollows (2×2)", "note": "1s of C in C2H6, bonded to 3 H and C; the mean of 1 at 283.87 and 1 at 283.48 in r²SCAN", "r²SCAN": 283.68, "RPBE": 283.78, "PBEsol": 283.66}], "agreement": {"margin": 0.1, "all methods": {"on_each_member's_sign": {"agree": 2, "disagree": 0}, "on_each_pair's_order": {"agree": 1, "disagree": 0}}, "RPBE against r²SCAN": {"on_each_member's_sign": {"agree": 2, "disagree": 0}, "on_each_pair's_order": {"agree": 1, "disagree": 0}, "mean_difference": 0.07, "mean_absolute_difference_as_percent_of_the_mean_size": 0.0, "mean_absolute_difference_in_changes_between_members_as_percent_of_their_mean_size": 10.7}, "PBEsol against r²SCAN": {"on_each_member's_sign": {"agree": 2, "disagree": 0}, "on_each_pair's_order": {"agree": 1, "disagree": 0}, "mean_difference": -0.05, "mean_absolute_difference_as_percent_of_the_mean_size": 0.0, "mean_absolute_difference_in_changes_between_members_as_percent_of_their_mean_size": 10.7}}}, {"quantity": "shift from free C2H6's C bonded to 3 H and C, in eV", "methods_and_checks": ["Plane-wave PAW DFT in VASP 6.6.1, as the difference of total energies with and without a core hole, corrected on a surface for the hole's periodic images. Each functional takes the same structure, which r²SCAN+rVV10 in our DFT code relaxed, mostly from a learned potential's proposal. Each element's binding energies are tied to one measured line, so the functionals' agreement on their size shows little, and it's their changes between members that test them. The runs have a frozen core, and on our test molecules r²SCAN's 2p shifts of Al, Si, P and S were on average 6 to 7% larger than all-electron PySCF's, by up to 0.6 eV, and some metals' were off by as large a share or more. A small shift whose initial- and final-state parts nearly cancel can be off by a larger one. A member with unlike atoms of an element gives the sort that its note names. Unless the quantity names an element, that atom can be of another element from one member to the next, as the one that binds comes first. Outside metals each face has its own zero, its vacuum level, so a change of binding energy between faces includes that of their potentials, and spectra wouldn't show it as it stands. Members can differ in their site and coverage, and their own records have the known errors."], "members": [{"member": "Ru(0001), with a quarter layer of O in hcp hollows (2×2)", "note": "1s of C in C2H6, bonded to 3 H and C; the mean of 1 at -1.14 and 1 at -1.41 in r²SCAN; counted from free C2H6's C bonded to 3 H and C", "r²SCAN": -1.28, "RPBE": -1.4, "PBEsol": -1.3}, {"member": "Ir(111), with a quarter layer of O in fcc hollows (2×2)", "note": "1s of C in C2H6, bonded to 3 H and C; the mean of 1 at -1.14 and 1 at -1.54 in r²SCAN; counted from free C2H6's C bonded to 3 H and C", "r²SCAN": -1.34, "RPBE": -1.46, "PBEsol": -1.37}], "agreement": {"margin": 0.1, "all methods": {"on_each_member's_sign": {"agree": 2, "disagree": 0}, "on_each_pair's_order": {"agree": 0, "disagree": 0, "too_close_to_tell": 1}}, "RPBE against r²SCAN": {"on_each_member's_sign": {"agree": 2, "disagree": 0}, "on_each_pair's_order": {"agree": 0, "disagree": 0, "too_close_to_tell": 1}, "mean_difference": -0.12, "mean_absolute_difference_as_percent_of_the_mean_size": 9.2, "mean_absolute_difference_in_changes_between_members_as_percent_of_their_mean_size": null}, "PBEsol against r²SCAN": {"on_each_member's_sign": {"agree": 2, "disagree": 0}, "on_each_pair's_order": {"agree": 0, "disagree": 0, "too_close_to_tell": 1}, "mean_difference": -0.025, "mean_absolute_difference_as_percent_of_the_mean_size": 1.9, "mean_absolute_difference_in_changes_between_members_as_percent_of_their_mean_size": null}}}, {"quantity": "shift from the substrate's own line, of a surface atom that the species has changed, in eV", "methods_and_checks": ["Plane-wave PAW DFT in VASP 6.6.1, as the difference of total energies with and without a core hole, corrected on a surface for the hole's periodic images. Each functional takes the same structure, which r²SCAN+rVV10 in our DFT code relaxed, mostly from a learned potential's proposal. Each element's binding energies are tied to one measured line, so the functionals' agreement on their size shows little, and it's their changes between members that test them. The runs have a frozen core, and on our test molecules r²SCAN's 2p shifts of Al, Si, P and S were on average 6 to 7% larger than all-electron PySCF's, by up to 0.6 eV, and some metals' were off by as large a share or more. A small shift whose initial- and final-state parts nearly cancel can be off by a larger one. A member with unlike atoms of an element gives the sort that its note names. Unless the quantity names an element, that atom can be of another element from one member to the next, as the one that binds comes first. Outside metals each face has its own zero, its vacuum level, so a change of binding energy between faces includes that of their potentials, and spectra wouldn't show it as it stands. Members can differ in their site and coverage, and their own records have the known errors."], "members": [{"member": "Ru(0001), with a quarter layer of O in hcp hollows (2×2)", "note": "3d5/2 of surface Ru bonded to H and 9 Ru", "r²SCAN": -0.43, "RPBE": -0.41, "PBEsol": -0.38}, {"member": "Ir(111), with a quarter layer of O in fcc hollows (2×2)", "note": "4f7/2 of surface Ir bonded to H and 9 Ir", "r²SCAN": -0.61, "RPBE": -0.61, "PBEsol": -0.58}], "agreement": {"margin": 0.1, "all methods": {"on_each_member's_sign": {"agree": 2, "disagree": 0}, "on_each_pair's_order": {"agree": 1, "disagree": 0}}, "RPBE against r²SCAN": {"on_each_member's_sign": {"agree": 2, "disagree": 0}, "on_each_pair's_order": {"agree": 1, "disagree": 0}, "mean_difference": 0.01, "mean_absolute_difference_as_percent_of_the_mean_size": 1.9, "mean_absolute_difference_in_changes_between_members_as_percent_of_their_mean_size": 11.1}, "PBEsol against r²SCAN": {"on_each_member's_sign": {"agree": 2, "disagree": 0}, "on_each_pair's_order": {"agree": 1, "disagree": 0}, "mean_difference": 0.04, "mean_absolute_difference_as_percent_of_the_mean_size": 7.7, "mean_absolute_difference_in_changes_between_members_as_percent_of_their_mean_size": 11.1}}}]}